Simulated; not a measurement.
{"formula": "SnCl2", "space_group": "Pnma", "property": "the formation energy and the cohesive energy", "method": {"name": "the RPA on formation and cohesion, starting from the crystal as relaxed in r²SCAN+rVV10", "program": "VASP 6.6.1", "as_run": ["VASP calculated the energy by the RPA, with exact exchange, on r²SCAN's orbitals, for the structure that r²SCAN+rVV10 relaxed, and moved no atom."], "by_quantity": ["formation energy: RPA; from white Sn", "cohesive energy: RPA"], "in_general": "Exact exchange plus correlation in the random-phase approximation (RPA), on r²SCAN's orbitals, for the relaxed crystal, its elements and most free atoms, without vibrations. It takes metals and magnets. In our tests it missed 41 measured formation enthalpies by 0.05 eV per atom on average, and r²SCAN by 0.07. Twelve light insulators' cohesive energies were 0.1 to 0.4 eV per atom below the measurements in Goldzak et al. (2022). VASP gives the exchange and correlation energies. In a second check, our DFT code repeats them for the crystal and most elements, but no free atom. Our own scripts combine and extrapolate runs with several cutoffs, k-meshes, boxes and frozen cores.", "caveats": ["The error is judged from the changes with the k-mesh and from tests against a second program. The cohesive energy's error also has an allowance for the free atoms, which is largest, and partly a guess, for an open d shell. Both errors leave out the RPA's own error.", "The RPA's orbitals, r²SCAN's and not PBEsol's, were chosen here partly because they matched measured energies and volumes slightly better, in tests that may have included this crystal."]}, "notes": ["VASP calculated the energy by the RPA, with exact exchange, on r²SCAN's orbitals, for the structure that r²SCAN+rVV10 relaxed, and moved no atom.", "The error is judged from the changes with the k-mesh and from tests against a second program. The cohesive energy's error also has an allowance for the free atoms, which is largest, and partly a guess, for an open d shell. Both errors leave out the RPA's own error. Between two forms of one formula the elements cancel, which usually leaves an error of 0.01 to 0.025 eV per atom. The calculations went as far as 16 k-points for SnCl₂."], "structure": {"cell": {"a": 7.828, "b": 4.315, "c": 9.305}, "sites": [["Sn", "4c", 0.2306, 0.25, 0.0708], ["Cl", "4c", 0.0226, 0.25, 0.848], ["Cl", "4c", 0.143, 0.25, 0.4222]], "relaxed_in": "r²SCAN+rVV10", "starting_structure": "a measured one from the Crystallography Open Database"}, "values": {"formation_energy_by_the_RPA_in_eV_per_atom": "-1.13 (from white Sn)", "cohesive_energy_by_the_RPA_in_eV_per_atom": 3.0}, "notes_on_the_results": {"notes": ["Formation energy by the RPA: −1.13 ± 0.03 eV per atom, from white Sn (space group I4_1/amd) and Cl₂ molecules, whose energies were found beforehand. Solid Sn is as r²SCAN+rVV10 relaxed it.", "r²SCAN+rVV10 itself gives a formation energy of −1.218 eV per atom, from grey Sn (space group Fd-3m).", "Cohesive energy by the RPA: 3.00 ± 0.05 eV per atom, from free atoms, without zero-point motion. For comparison, it gives 3.28 for white Sn and 1.16 for Cl₂ molecules, in eV per atom.", "r²SCAN+rVV10 itself gives a cohesive energy of 3.25 eV per atom. On the same structure as the RPA, exact exchange alone gives 1.7 eV per atom. All of these leave out spin–orbit coupling, which lowers a free atom of Sn, whose shell is open. That alone would make a measured cohesive energy lower, by up to about 0.13 eV per atom."], "on_the_method": {"uncertainty_of_the_calculation": {"formation energy": "0.03 eV per atom", "cohesive energy": "0.05 eV per atom"}}}, "run_times": {"this_calculation": ["Choice of k-meshes: 2 s on 4 vCPUs (AMD EPYC).", "VASP, r²SCAN ground state, 4 runs (12 atoms): from 20 s (4 k-points) to 4.8 min (432 k-points) on 16 vCPUs (AMD EPYC), summing to 6.3 min.", "VASP, RPA@r²SCAN total energy with its ground state (12 atoms, 4 k-points, 400 eV cutoff, all bands, 267 eV response cutoff): 68 min on 32 vCPUs (AMD EPYC).", "VASP, EXX@r²SCAN energy with its ground state, 2 runs (12 atoms, 6 k-points): 57 to 74 s each on 16 vCPUs.", "VASP, RPA@r²SCAN total energy at reduced cutoffs with its ground state (12 atoms, 4 k-points, 320 eV cutoff, bands to 220 eV, 150 eV response cutoff): 9.8 min on 16 vCPUs (AMD EPYC).", "VASP, RPA@r²SCAN total energy at reduced cutoffs with its ground state, 2 runs (12 atoms, 320 eV cutoff, bands to 220 eV, 150 eV response cutoff): 6.8 min (8 k-points) and 46 min (16 k-points) on 32 vCPUs (AMD EPYC).", "Together these used 69 vCPU-hours."]}}